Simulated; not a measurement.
{"formula": "HfSe2", "space_group": "P-3m1", "property": "point defect", "of": {"defect": "Hf vacancy"}, "method": {"name": "HSE06 supercell at one k-point, with the atoms relaxed from where r²SCAN+rVV10 left them after a search in PBEsol, and corrected for its size, with r²SCAN+rVV10's changes of energy in a larger supercell of 108 atoms", "program": "VASP 6.6.1, with our DFT code for the band gap and the permittivities, our DFT code for the step to the valence-band top and the gap's change on relaxing, and pydefect 0.10.1 for the correction", "known_error": "This sort of defect wasn't checked systematically, but donors' levels deeper than 0.1 eV were 0.3 eV from measured ones on average, and anion vacancies' 0.5 eV; those tests had no larger supercell and no relaxation in the hybrid. Any check of this hybrid's levels against measurement, here or in the notes, used r²SCAN's step from the supercell's highest filled level to the valence-band top. None was repeated with the hybrid's own step, which is used here. That step is calculated in our DFT code, and is taken to be the same in VASP. VASP's relaxation of the perfect crystal in the hybrid isn't borne out by our DFT code, in which it raises the energy by 0.3 meV per atom, so its effect on the band edges is unsure."}, "notes": ["Charges from +2 to −4 were calculated, in a supercell of 54 atoms whose images lie 11.3 Å apart. There, at one mean-value k-point, away from Γ, VASP relaxed 33 defect structures with PBEsol, and then, with r²SCAN+rVV10, the best at each charge that the defect held. A relaxation stops, often at its first step in the second functional, once it is predicted to gain under 4 meV more in the first or 8 meV in the second, and that gain is counted. One that runs out of steps may have up to 50 meV left. The size correction (after Kumagai and Oba) uses a static permittivity of 6 to 44 by axis.", "The remaining notes are on the crystal's structure and ground state.", "With spin–orbit coupling a gap in r²SCAN+rVV10 is usually too narrow, so it needn't be nearer the real one than the gap without."], "caution": "Some of these results are doubtful; see the notes after them.", "values": {"host_band_gap_eV": 1.18, "stable_charges": null, "transition_levels": [{"charges": "+2/0", "above_valence_band_eV": 0.18, "below_conduction_band_eV": 1.0}, {"charges": "0/-2", "above_valence_band_eV": 0.64, "below_conduction_band_eV": 0.53}, {"charges": "-2/-4", "above_valence_band_eV": null, "below_conduction_band_eV": null}]}, "structure": {"cell": {"a": 3.752, "c": 6.207}, "sites": [["Hf", "1a", 0, 0, 0], ["Se", "2d", "1/3", "2/3", 0.2511]], "relaxed_in": "r²SCAN+rVV10", "starting_structure": "a calculated one from the Materials Project"}, "ground_state": {"method": "r²SCAN+rVV10", "program": "our DFT code", "energy_above_hull_meV_per_atom": 0, "magnetic_order": "none"}, "notes_on_the_results": {"notes": ["VASP then relaxed the perfect cell and seven of the defect's structures in HSE06, on the same lattice but without dispersion forces. The perfect cell's atoms moved by up to 0.01 Å, which gained 0.02 eV, and the defect's structures were given the same moves beforehand. The valence-band top is the perfect cell's highest level, moved by HSE06's own step from its k-point to the true top. The gap of 1.18 eV is HSE06's by our DFT code on r²SCAN's structure, plus the 0.02 eV by which relaxing widened it in the crystal's own cell. These values leave out spin–orbit coupling, which narrows the ground state's gap by 0.18 eV. The step from the perfect cell's highest filled level to the valence-band top is 0.29 eV, by two HSE06 runs in our DFT code: the relaxed perfect supercell at its one k-point, and the crystal's own cell on a k-mesh, with its atoms given that part of the supercell's moves which keeps the crystal's symmetry. Having only one k-point shifts that level, usually downwards through the exact exchange, and counting the step from it cancels that error.", "A carrier is widely spread in the hybrid. In so small a cell its exchange with itself and the size correction then make its level too deep, so that isn't settled.", "With r²SCAN+rVV10, VASP also relaxed the states that are stable or nearly so in a larger supercell, of 108 atoms whose images lie 14.4 Å apart, and corrected them likewise. That changed their energies by −0.03 eV at +2, +0.16 eV at +1, +0.26 eV at 0, +0.09 eV at −1, 0.00 eV at −2, −0.34 eV at −3 and −0.42 eV at −4. HSE06 wasn't run in that cell, and its energies at those charges are given the same changes. A still larger cell might move a level by up to as much again, either way.", "As the Fermi level rises through the gap, the defect's charge seems to go from +2 to 0, then −2, then −4. (+2/0) lies 0.18 eV above the valence-band top and 1.00 eV below the conduction-band bottom. It takes more than one electron at once (negative U), and there the charge +1 lies 0.19 eV higher. (0/−2) lies 0.64 eV above the valence-band top and 0.53 eV below the conduction-band bottom. It takes more than one electron at once (negative U), and there the charge −1 lies 0.21 eV higher. (−2/−4) isn't settled, and came out 0.99 eV above the valence-band top and 0.18 eV below the conduction-band bottom. It takes more than one electron at once (negative U), and there the charge −3 lies 0.15 eV higher.", "At a charge of −4, its 6 nearest Se (at first 2.66 Å away) move about 0.05 Å outwards. At a charge of −2, its 6 nearest Se (at first 2.66 Å away) move by up to 0.3 Å outwards and 0.6 Å inwards, and two Se have formed a bond of 2.37 Å. At a charge of 0, one Se atom nearby moves 2.1 Å, into the empty site, and then has 3 Se at 2.42 to 2.75 Å. At a charge of +2, one Se atom nearby moves 2.9 Å, into the empty site, and then has 5 Se at 2.40 to 2.79 Å.", "The defect's own relaxation in HSE06 gained 0.03 eV at +2, 0.02 eV at +1, 0.02 eV at 0, 0.03 eV at −1, 0.01 eV at −2, 0.06 eV at −3 and 0.03 eV at −4. At a charge of −4 a carrier has a wide orbital, which in so small a cell gains up to 0.10 eV too much by exchange with itself, so it may be bound that much less.", "The following capture's numbers are only for information, and aren't settled, since one of its two states isn't counted as stable. At a charge of −1 the defect can capture an electron from the conduction-band bottom, which frees 0.74 eV. The atoms then move, by 3.3 amu^½ Å in mass-weighted distance, and give 0.28 eV to phonons, so the emission peaks at 0.46 eV. Of that relaxation, 0.12 eV is the correction for the cell's size, mostly for the ions' polarisation beyond it. The motion and its forces are only those within the cell. By the forces that set off that motion, the phonons' mean energy is 18 meV, and so the Huang–Rhys factor is 16. That makes the band 0.17 eV wide at half its height in the cold, and 0.29 eV at 300 K. The two states' parabolas cross 0.19 eV up, which is the classical barrier to capture without light. Any error in HSE06's gap passes into these energies. This capture is at the level (−1/−2), 0.44 eV above the valence-band top and 0.74 eV below the conduction-band bottom. That isn't among the levels above, since the state at a charge of −1 misses being stable by 0.21 eV where it comes nearest. In that state, with one unpaired electron and 57% of the atoms' spin on two Se, its 6 nearest Se (at first 2.66 Å away) move by up to 0.3 Å outwards and 0.7 Å inwards, and two Se have formed a bond of 2.37 Å.", "At a charge of −2 or above, the vacancy's holes can bond the anions around it in many ways. So further starting structures brought those anions together, or moved one towards the empty site. The most promising new structures, if any, were also relaxed in r²SCAN+rVV10, and count where it finds them clearly lower. A still lower one isn't ruled out. That near the valence-band top, and at so high a charge, (+2/0) may not lie in the gap at all, given the error of the correction for the cell's size. That near the conduction-band bottom, and at so high a charge, (−2/−4) may not lie in the gap at all, given the error of the correction for the cell's size. Not every starting structure settled in the search for a distortion that traps a hole at a charge of −4, so a lower state at a charge of −3 may have been missed.", "At a charge of 0 and +2 it has in effect become Se on Hf's site beside a vacancy of Se. No barrier to that change was calculated, so a plain vacancy may persist, with other levels. Only the nearest neighbours are listed, so longer bonds may be left out.", "The remaining notes are on the crystal's structure and ground state.", "At its size, the gap in r²SCAN+rVV10 is typically 20 to 40% too narrow, by our tests, and can be under half the real one."]}, "run_times": {"this_property": ["Our DFT code, r²SCAN single point, 2 runs (3 atoms): 5 s (144 k-points) and 8 s (600 k-points) on 4 vCPUs (AMD EPYC).", "Our DFT code, r²SCAN single point with band energies, 4 runs (3 atoms): from 5 s (320 k-points, bands at 15 k-points) to 7 s (320 k-points, bands at 207 k-points) on 4 vCPUs (AMD EPYC), summing to 23 s.", "Our DFT code, HSE06 single point with band energies (3 atoms, 243 k-points, bands at 4 k-points): 40 s on 16 vCPUs (AMD EPYC).", "Our DFT code, r²SCAN DFPT Γ-point phonons, permittivity and Born charges with their ground state (3 atoms, 243 k-points, 1,125-point k-mesh for the density and further k-points of its own for the field's response): 58 s on 4 vCPUs (AMD EPYC).", "pydefect, finite-size charge corrections, 48 runs: 2 to 4 s each on 4 vCPUs, summing to 2.0 min.", "Our DFT code, HSE06 single point of the perfect supercell for the step to the valence-band top (54 atoms, 1 k-point): 33 s on 16 vCPUs (Intel Xeon).", "Our DFT code, HSE06 single point with band edges, on the relaxed atoms, for the step to the valence-band top (3 atoms, 256 k-points): 12 s on 16 vCPUs (Intel Xeon).", "Our DFT code, HSE06 single point with band edges for the step to the valence-band top (3 atoms, 256 k-points): 10 s on 16 vCPUs (Intel Xeon).", "Its runs, timed or not, include those on the perfect crystal, and the semilocal search for the defect's structures."]}}